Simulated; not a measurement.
{"formula": "GdNpCl6", "space_group": "C2", "property": "electric field gradients and quadrupole couplings", "method": {"name": "r²SCAN+rVV10", "program": "dft", "known_error": "In our tests on 74 crystals, none a known magnet or with a U, 83 quadrupole couplings lay typically 10% from the measured ones, but small ones can be far off, and in four salts with nearly degenerate d orbitals Fe's Mössbauer splittings were mostly 1.6 to 3 times too large."}, "notes": ["The gradients are for atoms at rest. Vzz is the tensor's principal value of largest size. A coupling is the size of eQVzz/h, for the isotope's tabulated quadrupole moment Q (Stone, IAEA, INDC(NDS)-0833, 2021). A site's number counts its element's sites in the structure's order.", "Spin–orbit coupling is left out, which can move the gradients at and beside Gd and Np. In our tests it moved some heavy elements' by next to nothing, and Bi's in Bi₂Se₃ by over half.", "The gradient at Gd is less sure than the known error says: in our tests on three metals, Gd's was 0.4 to 1.6 times the measured one.", "The gradients are those of the magnetic state, whose order, uneven filling of the orbitals or slight distortion can give a site a gradient or an asymmetry that the structure's symmetry forbids. Where it makes a site's atoms differ, the largest is given. An NQR line leaves out the hyperfine field of that order, which would split it.", "The remaining notes are on the crystal's structure and ground state.", "A partly filled 5f shell has several states in r²SCAN, and a calculation can end in one that is up to 0.1 eV per atom above the lowest, with another gap and another ranking of the magnetic orders.", "The ground state's moments on neptunium are the spins alone, without the orbital moments that spin–orbit coupling brings. The real moments on neptunium, and their order, may be quite different, or they may vanish.", "r²SCAN puts the filled 5f levels of neptunium too high and the empty ones too low, so the real gap may be much wider than r²SCAN's, as it was by 1.5 to 2 eV in our tests of three dioxides.", "With spin–orbit coupling a gap in r²SCAN+rVV10 is usually too narrow, so it needn't be nearer the real one than the gap without.", "r²SCAN+rVV10 can choose the wrong magnetic order, or give one to a crystal that really has none."], "caution": "Some of these results are doubtful; see the notes after them.", "structure": {"cell": {"a": 7.082, "b": 12.313, "c": 6.266, "beta": 112.21}, "sites": [["Gd", "2a", 0, 0, 0], ["Np", "2a", 0, 0.6693, 0], ["Cl", "4c", 0.2205, 0.8387, 0.2609], ["Cl", "4c", 0.2369, 0.0095, 0.7542], ["Cl", "4c", 0.2449, 0.6543, 0.7488]], "relaxed_in": "r²SCAN+rVV10", "starting_structure": "a calculated one from the Open Quantum Materials Database"}, "values": {"sites": {"Gd": {"Vzz_1e21_V_per_m2": 4.44, "asymmetry": 0.42, "isotope": "155Gd", "quadrupole_coupling_size_MHz": 136, "highest_NQR_line_MHz": 70.2}, "Np": {"Vzz_1e21_V_per_m2": null}, "Cl1": {"Vzz_1e21_V_per_m2": -3.56, "asymmetry": 0.54, "isotope": "35Cl", "quadrupole_coupling_size_MHz": 7.03, "highest_NQR_line_MHz": 3.68}, "Cl2": {"Vzz_1e21_V_per_m2": -3.43, "asymmetry": 0.55, "isotope": "35Cl", "quadrupole_coupling_size_MHz": 6.77, "highest_NQR_line_MHz": 3.55}, "Cl3": {"Vzz_1e21_V_per_m2": -3.56, "asymmetry": 0.55, "isotope": "35Cl", "quadrupole_coupling_size_MHz": 7.03, "highest_NQR_line_MHz": 3.69}}}, "ground_state": {"method": "r²SCAN+rVV10", "program": "dft", "energy_above_hull_meV_per_atom": 106, "magnetic_order": "antiferromagnetic"}, "notes_on_the_results": {"notes": ["In 10²¹ V/m², Vzz comes out as −16.7 (asymmetry 0.99) at Np. That isn't given as a value, since the f shell may be partly filled, and this calculation can't be relied on for which of its orbitals are filled.", "By Löwdin's projections, Cl1's p orbital along the axis of Vzz holds 1.85 electrons, and the two across it 1.77 each on average; Cl2's p orbital along the axis of Vzz holds 1.85 electrons, and the two across it 1.78 each on average; Cl3's p orbital along the axis of Vzz holds 1.85 electrons, and the two across it 1.78 each on average. These counts move charge from anions to cations, so they compare only between sites with like neighbours, and to about 0.03 electron. In our tests an imbalance of under 0.2 electron followed the gradient poorly.", "Where the asymmetry is near 1, Vzz's sign and axis say little.", "The remaining notes are on the crystal's structure and ground state.", "In its magnetic order, a distortion strains the crystal by up to 2.1% and shifts atoms by up to 0.06 Å, which is averaged out in the structure that is given."]}, "run_times": {"this_property": ["r²SCAN+rVV10 single point with electric field gradients (16 atoms, 96 k-points, spin-polarised): 25 min on 16 vCPUs (Intel Xeon).", "r²SCAN+rVV10 single point (16 atoms, 96 k-points, spin-polarised): 19 min on 16 vCPUs (Intel Xeon).", "Together these used 12 vCPU-hours."]}}